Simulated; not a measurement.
{"material": "amorphous Al₀.₆Hf₀.₄O₁.₇ on GaP", "family": "amorphous insulators on silicon, germanium and other cubic channels", "design": {"channel": "GaP", "host": "Al", "guest": "Hf", "share": 0.4, "nitrogen": 0}, "what": "one periodic stack of amorphous Al₀.₆Hf₀.₄O₁.₇ and GaP(001), with two interfaces", "formula": "Al30Ga48Hf20O97P40", "method": "A stack is periodic, with two abrupt interfaces on GaP(001), and has no native oxide, interlayer, hydrogen or fixed charge. Both of the channel's faces end in Ga. The insulator has just enough extra anions to take the electrons of the faces' cut bonds. The insulator was melted and quenched between the faces by the learned potential PET-MAD, with every mass set to 25 u, under restraints that keep the channel whole, its back bonds free of anions, the anions apart and the film unpolarised. Then r²SCAN relaxed it for up to about eight steps at one k-point, with the channel's inner planes held, and lined up the two sides by the potentials at their atoms. The insulator's edges are medians over 6 cells of the glass alone, which PET-MAD quenched and r²SCAN relaxed. They are from PBE0 with 1/ε∞ of exact exchange, in one snapshot of PET-MAD's zero-point and 300 K vibrations. The channel's edges are HSE06's at r²SCAN's lattice, with the valence edge raised as spin–orbit coupling raises r²SCAN's. The code is our DFT code, but for the channel's lattice and spin–orbit shift and the glass's ε∞, which are VASP's.", "check_against_measurements": {"summary": "This method failed its check, against internal photoemission from one group on 12 channels and photoemission from seven groups on silicon. Between channels, a change in the insulator's conduction edge over the channel's valence edge was 0.68 eV off (root mean square), where 0.5 was allowed and predicting no change gives 0.70. A change of insulator was 0.69 eV off for electrons, against 0.64, and 0.87 for holes, against 0.92. Without silica, both were about twice as far off as predicting no change. Against internal photoemission, the conduction edges of insulators other than silica lay 0.5 eV too low on silicon, on average, and 0.5 eV too high on germanium. Barriers for holes were 0.7 eV too high on average, and Al₂O₃'s and HfO₂'s on silicon 0.9 to 2.3 eV too high. Nine of the alloy channels weren't compared, SiGe among them. The channel's gap, which the barrier for electrons subtracts, is unchecked, as are the density, the permittivity and the bonds.", "properties": {}}, "caveats": ["The potential feels no long-range field, and it sets where the ions near the interface end up, and so the interface's dipole. Melting eight pairs again in r²SCAN moved their mean barriers by up to 0.7 eV, and the standard errors leave that out.", "A stack has a gap if r²SCAN gives it over 0.3 eV at its one k-point. The others are averaged in, and the mean is unsound if they are the majority.", "By our own rule, a cell is partly crystallised if its cations' strongest Bragg peak is over half a perfect crystal's. Glassy ones have 0.15 to 0.4 of it, and some lie between.", "The hybrid's gaps of these glasses can miss those of real films by about 2 eV either way. Silica's is 9.9 eV against a measured 8.9 (Afanas'ev and Stesmans, 2000)."], "against_photoemission": "This very pair wasn't compared. In the check's Al₂O₃ on GaP, the insulator's conduction edge over the channel's valence edge is 0.21 eV below one group's measured value, and the barrier for holes is 1.27 eV above what follows from that group's gap of the insulator. This design may miss by another amount.", "this_stack": {"electron_barrier_ev": 1.664, "hole_barrier_ev": 2.909, "r2scan_gap_at_one_k_point_ev": 1.946}, "mean_of_all_stacks": {"electron_barrier_ev": 1.929, "hole_barrier_ev": 2.645, "percent_with_a_gap": 100.0}, "partly_crystallised": false, "strongest_bragg_peak_of_the_cations": 0.254, "mean_atom_of_the_channel_faces": {"bonds_to_insulator_anions": 2.125, "bonds_to_insulator_cations": 0.25, "bonds_along_the_face": 0.0, "share_with_under_four_bonds": 0.062}, "largest_force_left_ev_angstrom": 0.108, "quench_ps": 13.8, "structure_from_learned_potential": {"lattice_angstrom": [[10.9, 0.0, 0.0], [0.0, 10.9, 0.0], [0.0, 0.0, 31.88]], "sites_fractional": [["Ga", 0.9924, 0.958, 0.4245], ["Ga", 0.2608, 0.2416, 0.4302], ["Ga", 0.0342, 0.5326, 0.4289], ["Ga", 0.2531, 0.7567, 0.4277], ["Ga", 0.506, 0.9776, 0.4287], ["Ga", 0.7405, 0.2357, 0.4241], ["Ga", 0.477, 0.4866, 0.4305], ["Ga", 0.7683, 0.739, 0.4308], ["P", 0.1288, 0.3715, 0.3893], ["P", 0.3794, 0.1135, 0.3875], ["P", 0.1303, 0.8665, 0.3803], ["P", 0.3755, 0.6235, 0.3862], ["P", 0.6254, 0.3812, 0.388], ["P", 0.8858, 0.119, 0.3864], ["P", 0.6314, 0.8564, 0.3862], ["P", 0.8842, 0.6204, 0.3847], ["Ga", 0.0027, 0.2506, 0.3436], ["Ga", 0.252, 0.0019, 0.3418], ["Ga", 0.9984, 0.7481, 0.34], ["Ga", 0.2495, 0.4965, 0.3434], ["Ga", 0.4986, 0.2487, 0.3441], ["Ga", 0.7511, 0.9963, 0.3441], ["Ga", 0.5012, 0.7462, 0.3425], ["Ga", 0.7514, 0.5002, 0.3427], ["P", 0.125, 0.125, 0.2992], ["P", 0.375, 0.375, 0.2992], ["P", 0.125, 0.625, 0.2992], ["P", 0.375, 0.875, 0.2992], ["P", 0.625, 0.125, 0.2992], ["P", 0.875, 0.375, 0.2992], ["P", 0.625, 0.625, 0.2992], ["P", 0.875, 0.875, 0.2992], ["Ga", 0.0, 0.0, 0.2564], ["Ga", 0.25, 0.25, 0.2564], ["Ga", 0.0, 0.5, 0.2564], ["Ga", 0.25, 0.75, 0.2564], ["Ga", 0.5, 0.0, 0.2564], ["Ga", 0.75, 0.25, 0.2564], ["Ga", 0.5, 0.5, 0.2564], ["Ga", 0.75, 0.75, 0.2564], ["P", 0.125, 0.375, 0.2137], ["P", 0.375, 0.125, 0.2137], ["P", 0.125, 0.875, 0.2137], ["P", 0.375, 0.625, 0.2137], ["P", 0.625, 0.375, 0.2137], ["P", 0.875, 0.125, 0.2137], ["P", 0.625, 0.875, 0.2137], ["P", 0.875, 0.625, 0.2137], ["Ga", 0.0, 0.25, 0.171], ["Ga", 0.25, 0.0, 0.171], ["Ga", 0.0, 0.75, 0.171], ["Ga", 0.25, 0.5, 0.171], ["Ga", 0.5, 0.25, 0.171], ["Ga", 0.75, 0.0, 0.171], ["Ga", 0.5, 0.75, 0.171], ["Ga", 0.75, 0.5, 0.171], ["P", 0.125, 0.125, 0.1282], ["P", 0.375, 0.375, 0.1282], ["P", 0.125, 0.625, 0.1282], ["P", 0.375, 0.875, 0.1282], ["P", 0.625, 0.125, 0.1282], ["P", 0.875, 0.375, 0.1282], ["P", 0.625, 0.625, 0.1282], ["P", 0.875, 0.875, 0.1282], ["Ga", 0.0006, 0.9971, 0.0872], ["Ga", 0.2512, 0.2504, 0.0893], ["Ga", 0.0006, 0.5044, 0.085], ["Ga", 0.2433, 0.7526, 0.085], ["Ga", 0.5043, 0.0012, 0.0856], ["Ga", 0.7418, 0.2581, 0.0864], ["Ga", 0.5028, 0.5058, 0.083], ["Ga", 0.7441, 0.7552, 0.0836], ["P", 0.1309, 0.3711, 0.0476], ["P", 0.3805, 0.1371, 0.048], ["P", 0.1196, 0.8775, 0.0408], ["P", 0.3688, 0.6321, 0.0382], ["P", 0.6354, 0.3875, 0.0382], ["P", 0.8706, 0.1266, 0.0506], ["P", 0.6342, 0.8932, 0.0378], ["P", 0.8775, 0.6351, 0.042], ["Ga", 0.0008, 0.2383, 0.0072], ["Ga", 0.2471, 0.022, 0.0089], ["Ga", 0.9799, 0.7688, 0.9949], ["Ga", 0.2585, 0.4737, 0.002], ["Ga", 0.4892, 0.2706, 0.0029], ["Ga", 0.7978, 0.0362, 0.9895], ["Ga", 0.4613, 0.8089, 0.01], ["Ga", 0.7975, 0.4844, 0.9965], ["O", 0.0551, 0.6954, 0.9482], ["Al", 0.4558, 0.5593, 0.6345], ["Al", 0.0851, 0.2737, 0.8598], ["O", 0.3666, 0.9138, 0.9765], ["Al", 0.1311, 0.6329, 0.6352], ["Al", 0.3287, 0.4141, 0.9228], ["Al", 0.1869, 0.2848, 0.529], ["O", 0.1499, 0.6389, 0.4544], ["O", 0.347, 0.9785, 0.7284], ["O", 0.0677, 0.9861, 0.6331], ["O", 0.9169, 0.1448, 0.9638], ["O", 0.041, 0.3065, 0.9117], ["Hf", 0.9309, 0.972, 0.7465], ["O", 0.1151, 0.4828, 0.6617], ["O", 0.1639, 0.9436, 0.9275], ["O", 0.3595, 0.2743, 0.5349], ["Al", 0.8996, 0.3481, 0.5007], ["Al", 0.9845, 0.8743, 0.6036], ["Hf", 0.0922, 0.5437, 0.8215], ["O", 0.3796, 0.4324, 0.6563], ["O", 0.824, 0.7025, 0.8129], ["Hf", 0.6391, 0.6776, 0.8159], ["Al", 0.3303, 0.9289, 0.9218], ["Hf", 0.4702, 0.0919, 0.6615], ["O", 0.9062, 0.3353, 0.7115], ["O", 0.5829, 0.4978, 0.8249], ["Al", 0.373, 0.4018, 0.5027], ["Al", 0.8678, 0.0927, 0.8416], ["Al", 0.5, 0.3897, 0.8627], ["Hf", 0.8188, 0.6574, 0.6266], ["O", 0.5308, 0.7687, 0.5327], ["O", 0.7647, 0.6586, 0.5654], ["O", 0.4392, 0.6752, 0.6739], ["O", 0.4695, 0.1805, 0.6052], ["O", 0.2504, 0.9099, 0.8072], ["O", 0.8957, 0.0612, 0.4993], ["Al", 0.8594, 0.5879, 0.5178], ["O", 0.3096, 0.7227, 0.5194], ["O", 0.4717, 0.5263, 0.4934], ["O", 0.599, 0.504, 0.6595], ["O", 0.8641, 0.4769, 0.6281], ["O", 0.8292, 0.5446, 0.9443], ["Al", 0.6114, 0.1629, 0.8044], ["Hf", 0.8914, 0.6456, 0.7523], ["O", 0.4166, 0.0427, 0.8946], ["O", 0.9784, 0.7032, 0.5196], ["O", 0.0157, 0.9249, 0.5531], ["O", 0.7084, 0.0189, 0.938], ["O", 0.2176, 0.4459, 0.5158], ["Hf", 0.0195, 0.3045, 0.7686], ["O", 0.3832, 0.379, 0.9749], ["O", 0.9171, 0.1513, 0.7597], ["O", 0.9071, 0.5912, 0.6939], ["Hf", 0.2095, 0.9305, 0.6732], ["Hf", 0.5149, 0.9454, 0.7562], ["Al", 0.2332, 0.0132, 0.7662], ["O", 0.7408, 0.6644, 0.4849], ["O", 0.1967, 0.1851, 0.4805], ["O", 0.3527, 0.9741, 0.6413], ["O", 0.0221, 0.2678, 0.5211], ["O", 0.3585, 0.9962, 0.5358], ["O", 0.9422, 0.3896, 0.9877], ["O", 0.1964, 0.4852, 0.9466], ["O", 0.1447, 0.3714, 0.8214], ["Hf", 0.7266, 0.9233, 0.6647], ["Al", 0.9302, 0.8685, 0.5059], ["Al", 0.1307, 0.7888, 0.9112], ["O", 0.0598, 0.7051, 0.7835], ["Hf", 0.7655, 0.2077, 0.7214], ["O", 0.4761, 0.0479, 0.8076], ["O", 0.4529, 0.5662, 0.5817], ["O", 0.0784, 0.9326, 0.4752], ["O", 0.5461, 0.1596, 0.9672], ["Al", 0.4425, 0.6371, 0.5349], ["O", 0.9069, 0.9545, 0.8109], ["O", 0.6615, 0.0688, 0.7601], ["O", 0.8507, 0.8164, 0.732], ["O", 0.1085, 0.9693, 0.7321], ["O", 0.3491, 0.3062, 0.8825], ["O", 0.6329, 0.2526, 0.6828], ["O", 0.4051, 0.2389, 0.6955], ["Hf", 0.5802, 0.6334, 0.7059], ["O", 0.23, 0.1531, 0.7916], ["O", 0.8327, 0.0431, 0.6955], ["O", 0.0117, 0.5394, 0.8738], ["O", 0.9253, 0.0269, 0.8905], ["O", 0.6398, 0.042, 0.6285], ["O", 0.5565, 0.9467, 0.4836], ["O", 0.9398, 0.4886, 0.4752], ["Al", 0.8226, 0.9235, 0.9175], ["O", 0.5644, 0.766, 0.765], ["Al", 0.4211, 0.1321, 0.5525], ["O", 0.151, 0.1396, 0.9817], ["O", 0.993, 0.7145, 0.6203], ["O", 0.7499, 0.2596, 0.59], ["Al", 0.6229, 0.4357, 0.7744], ["O", 0.8664, 0.4423, 0.5451], ["O", 0.162, 0.3398, 0.7348], ["O", 0.8743, 0.8572, 0.4505], ["O", 0.7917, 0.8165, 0.8811], ["O", 0.1923, 0.1712, 0.6596], ["O", 0.9905, 0.2739, 0.6198], ["O", 0.643, 0.1053, 0.4398], ["Al", 0.901, 0.8156, 0.8423], ["Hf", 0.9993, 0.4879, 0.9334], ["Hf", 0.2399, 0.3324, 0.6803], ["Al", 0.3765, 0.6667, 0.8698], ["O", 0.9644, 0.4809, 0.7798], ["Hf", 0.7053, 0.0599, 0.4976], ["O", 0.5119, 0.7336, 0.8536], ["O", 0.7697, 0.892, 0.5252], ["O", 0.0592, 0.795, 0.8608], ["O", 0.1641, 0.1572, 0.5672], ["O", 0.8837, 0.8888, 0.9688], ["Hf", 0.342, 0.1526, 0.8408], ["O", 0.2504, 0.6502, 0.833], ["O", 0.6932, 0.2927, 0.775], ["O", 0.5941, 0.3131, 0.8991], ["Al", 0.6316, 0.1651, 0.5926], ["O", 0.7067, 0.1185, 0.8488], ["O", 0.8288, 0.8632, 0.618], ["O", 0.1884, 0.7587, 0.6647], ["O", 0.9578, 0.2251, 0.8314], ["O", 0.6977, 0.7329, 0.669], ["Hf", 0.1557, 0.627, 0.5237], ["O", 0.5889, 0.1272, 0.5405], ["O", 0.3795, 0.3546, 0.45], ["Al", 0.9564, 0.4455, 0.673], ["Al", 0.4176, 0.8757, 0.5063], ["Hf", 0.5853, 0.1378, 0.9091], ["O", 0.4136, 0.5213, 0.8913], ["O", 0.2981, 0.7735, 0.9038], ["Hf", 0.0631, 0.1097, 0.926], ["O", 0.1725, 0.1436, 0.8745], ["O", 0.4912, 0.2679, 0.8233], ["O", 0.5651, 0.954, 0.6961], ["Hf", 0.0699, 0.0748, 0.5154], ["O", 0.3652, 0.8618, 0.4522], ["O", 0.778, 0.2657, 0.4797], ["O", 0.5188, 0.4593, 0.7335], ["Al", 0.6878, 0.7576, 0.5288], ["Al", 0.0924, 0.1507, 0.6173], ["Al", 0.5148, 0.3684, 0.6854], ["O", 0.7114, 0.5714, 0.7594], ["Al", 0.1658, 0.7849, 0.8165], ["Al", 0.8727, 0.3522, 0.5926], ["O", 0.1752, 0.6071, 0.5836]]}, "structure_after_r2scan": {"lattice_angstrom": [[10.9, 0.0, 0.0], [0.0, 10.9, 0.0], [0.0, 0.0, 31.88]], "sites_fractional": [["Ga", 0.9863, 0.957, 0.424], ["Ga", 0.2553, 0.2391, 0.4295], ["Ga", 0.0271, 0.5287, 0.4284], ["Ga", 0.2462, 0.7526, 0.4277], ["Ga", 0.5, 0.9737, 0.4276], ["Ga", 0.7332, 0.2312, 0.423], ["Ga", 0.4693, 0.4813, 0.4294], ["Ga", 0.7617, 0.7364, 0.4287], ["P", 0.1252, 0.3703, 0.3887], ["P", 0.3756, 0.1122, 0.3869], ["P", 0.1268, 0.8659, 0.38], ["P", 0.3711, 0.6214, 0.3856], ["P", 0.6208, 0.3792, 0.3873], ["P", 0.8829, 0.1186, 0.386], ["P", 0.6271, 0.855, 0.3849], ["P", 0.8809, 0.6184, 0.3834], ["Ga", 0.0008, 0.2493, 0.3432], ["Ga", 0.2497, 0.9997, 0.3415], ["Ga", 0.9969, 0.7467, 0.3399], ["Ga", 0.247, 0.4949, 0.3432], ["Ga", 0.4962, 0.2467, 0.3439], ["Ga", 0.749, 0.9952, 0.3438], ["Ga", 0.4975, 0.7432, 0.342], ["Ga", 0.7487, 0.4977, 0.3423], ["P", 0.125, 0.125, 0.2992], ["P", 0.375, 0.375, 0.2992], ["P", 0.125, 0.625, 0.2992], ["P", 0.375, 0.875, 0.2992], ["P", 0.625, 0.125, 0.2992], ["P", 0.875, 0.375, 0.2992], ["P", 0.625, 0.625, 0.2992], ["P", 0.875, 0.875, 0.2992], ["Ga", 0.0, 0.0, 0.2564], ["Ga", 0.25, 0.25, 0.2564], ["Ga", 0.0, 0.5, 0.2564], ["Ga", 0.25, 0.75, 0.2564], ["Ga", 0.5, 0.0, 0.2564], ["Ga", 0.75, 0.25, 0.2564], ["Ga", 0.5, 0.5, 0.2564], ["Ga", 0.75, 0.75, 0.2564], ["P", 0.125, 0.375, 0.2137], ["P", 0.375, 0.125, 0.2137], ["P", 0.125, 0.875, 0.2137], ["P", 0.375, 0.625, 0.2137], ["P", 0.625, 0.375, 0.2137], ["P", 0.875, 0.125, 0.2137], ["P", 0.625, 0.875, 0.2137], ["P", 0.875, 0.625, 0.2137], ["Ga", 0.0, 0.25, 0.171], ["Ga", 0.25, 0.0, 0.171], ["Ga", 0.0, 0.75, 0.171], ["Ga", 0.25, 0.5, 0.171], ["Ga", 0.5, 0.25, 0.171], ["Ga", 0.75, 0.0, 0.171], ["Ga", 0.5, 0.75, 0.171], ["Ga", 0.75, 0.5, 0.171], ["P", 0.125, 0.125, 0.1282], ["P", 0.375, 0.375, 0.1282], ["P", 0.125, 0.625, 0.1282], ["P", 0.375, 0.875, 0.1282], ["P", 0.625, 0.125, 0.1282], ["P", 0.875, 0.375, 0.1282], ["P", 0.625, 0.625, 0.1282], ["P", 0.875, 0.875, 0.1282], ["Ga", 0.9992, 0.9979, 0.0867], ["Ga", 0.249, 0.2526, 0.0887], ["Ga", 0.9987, 0.5061, 0.0846], ["Ga", 0.2429, 0.7534, 0.0843], ["Ga", 0.5017, 0.0032, 0.085], ["Ga", 0.7402, 0.2589, 0.0861], ["Ga", 0.5009, 0.5069, 0.0825], ["Ga", 0.742, 0.7572, 0.0831], ["P", 0.1286, 0.3737, 0.0461], ["P", 0.3764, 0.1383, 0.0465], ["P", 0.1171, 0.8784, 0.0395], ["P", 0.3665, 0.6337, 0.0368], ["P", 0.631, 0.3866, 0.0369], ["P", 0.8701, 0.1289, 0.0497], ["P", 0.6308, 0.8963, 0.0365], ["P", 0.875, 0.637, 0.0408], ["Ga", 0.9976, 0.2439, 0.0054], ["Ga", 0.2412, 0.0254, 0.0066], ["Ga", 0.9745, 0.7733, 0.9931], ["Ga", 0.2525, 0.479, 0.9994], ["Ga", 0.4795, 0.2748, 0.0005], ["Ga", 0.7937, 0.0428, 0.9882], ["Ga", 0.4569, 0.8121, 0.0077], ["Ga", 0.7914, 0.4868, 0.9956], ["O", 0.0413, 0.6983, 0.9449], ["Al", 0.4249, 0.5405, 0.6253], ["Al", 0.0684, 0.2751, 0.8556], ["O", 0.3582, 0.9131, 0.9736], ["Al", 0.1129, 0.6344, 0.6342], ["Al", 0.3144, 0.4161, 0.9198], ["Al", 0.1763, 0.2797, 0.5268], ["O", 0.142, 0.6346, 0.4535], ["O", 0.324, 0.9841, 0.7238], ["O", 0.0412, 0.9841, 0.6295], ["O", 0.9093, 0.1534, 0.9618], ["O", 0.0299, 0.3117, 0.9076], ["Hf", 0.906, 0.9753, 0.7436], ["O", 0.091, 0.4853, 0.6605], ["O", 0.1507, 0.9469, 0.9248], ["O", 0.3482, 0.2688, 0.5328], ["Al", 0.8882, 0.3427, 0.4993], ["Al", 0.963, 0.8679, 0.6012], ["Hf", 0.0652, 0.5465, 0.8179], ["O", 0.3471, 0.4182, 0.649], ["O", 0.7859, 0.716, 0.8077], ["Hf", 0.6055, 0.674, 0.8079], ["Al", 0.3164, 0.928, 0.9195], ["Hf", 0.451, 0.0837, 0.6592], ["O", 0.8742, 0.3388, 0.7083], ["O", 0.5532, 0.4949, 0.8184], ["Al", 0.3658, 0.4012, 0.5032], ["Al", 0.8502, 0.0936, 0.8391], ["Al", 0.4781, 0.3882, 0.8581], ["Hf", 0.7986, 0.6528, 0.6239], ["O", 0.5201, 0.7652, 0.5317], ["O", 0.7503, 0.6525, 0.562], ["O", 0.4054, 0.6625, 0.6621], ["O", 0.4585, 0.1756, 0.6033], ["O", 0.2314, 0.9041, 0.7995], ["O", 0.8886, 0.0549, 0.4946], ["Al", 0.8472, 0.5824, 0.5157], ["O", 0.2988, 0.7205, 0.5164], ["O", 0.4627, 0.5262, 0.4891], ["O", 0.5653, 0.4918, 0.6531], ["O", 0.8401, 0.4707, 0.6262], ["O", 0.8165, 0.545, 0.9428], ["Al", 0.59, 0.1589, 0.8007], ["Hf", 0.8592, 0.6496, 0.7485], ["O", 0.402, 0.0418, 0.892], ["O", 0.9685, 0.6961, 0.5172], ["O", 0.0006, 0.9192, 0.5512], ["O", 0.7019, 0.0272, 0.9366], ["O", 0.207, 0.4425, 0.5146], ["Hf", 0.9851, 0.3088, 0.7658], ["O", 0.3752, 0.3842, 0.9715], ["O", 0.8869, 0.1525, 0.7568], ["O", 0.8828, 0.5969, 0.6901], ["Hf", 0.1857, 0.9375, 0.6699], ["Hf", 0.4856, 0.9413, 0.7532], ["Al", 0.21, 0.0171, 0.7621], ["O", 0.7307, 0.6616, 0.4821], ["O", 0.1861, 0.1792, 0.4782], ["O", 0.3315, 0.9696, 0.6375], ["O", 0.0122, 0.2629, 0.5183], ["O", 0.3485, 0.994, 0.5334], ["O", 0.9377, 0.3949, 0.9856], ["O", 0.1843, 0.4885, 0.9444], ["O", 0.1173, 0.3753, 0.8159], ["Hf", 0.7072, 0.9118, 0.6656], ["Al", 0.9222, 0.8624, 0.5034], ["Al", 0.1132, 0.7944, 0.9079], ["O", 0.0251, 0.7125, 0.7814], ["Hf", 0.7377, 0.2058, 0.7166], ["O", 0.4571, 0.0432, 0.8053], ["O", 0.4316, 0.5382, 0.572], ["O", 0.0736, 0.9254, 0.474], ["O", 0.5284, 0.1635, 0.9636], ["Al", 0.432, 0.6343, 0.5305], ["O", 0.8846, 0.9553, 0.8079], ["O", 0.6337, 0.0663, 0.7553], ["O", 0.8198, 0.823, 0.7249], ["O", 0.083, 0.9776, 0.7288], ["O", 0.3287, 0.3089, 0.8786], ["O", 0.6033, 0.244, 0.6776], ["O", 0.3765, 0.2332, 0.6918], ["Hf", 0.5403, 0.6273, 0.6977], ["O", 0.2172, 0.153, 0.789], ["O", 0.8099, 0.045, 0.6921], ["O", 0.9872, 0.5422, 0.8703], ["O", 0.9122, 0.0353, 0.8878], ["O", 0.622, 0.0308, 0.6277], ["O", 0.5507, 0.9419, 0.4823], ["O", 0.9256, 0.4826, 0.4729], ["Al", 0.8155, 0.9299, 0.9164], ["O", 0.5273, 0.7577, 0.7571], ["Al", 0.4121, 0.1285, 0.5507], ["O", 0.1458, 0.1425, 0.9788], ["O", 0.9736, 0.7067, 0.6152], ["O", 0.7502, 0.2378, 0.5877], ["Al", 0.5941, 0.4324, 0.7684], ["O", 0.8533, 0.4363, 0.5434], ["O", 0.1262, 0.3273, 0.73], ["O", 0.8701, 0.8518, 0.4479], ["O", 0.7836, 0.8188, 0.8818], ["O", 0.1698, 0.1556, 0.6577], ["O", 0.985, 0.2774, 0.6175], ["O", 0.6369, 0.0992, 0.4376], ["Al", 0.878, 0.8155, 0.8392], ["Hf", 0.987, 0.4931, 0.9309], ["Hf", 0.2098, 0.3216, 0.6762], ["Al", 0.3518, 0.667, 0.865], ["O", 0.9355, 0.4887, 0.7755], ["Hf", 0.6976, 0.0578, 0.4962], ["O", 0.4836, 0.7351, 0.8458], ["O", 0.762, 0.8875, 0.5225], ["O", 0.0389, 0.8014, 0.8577], ["O", 0.1513, 0.1519, 0.5654], ["O", 0.8808, 0.8971, 0.9671], ["Hf", 0.3257, 0.1509, 0.8383], ["O", 0.224, 0.6505, 0.8284], ["O", 0.6671, 0.2911, 0.7698], ["O", 0.5748, 0.3114, 0.8937], ["Al", 0.622, 0.1552, 0.5922], ["O", 0.6892, 0.1172, 0.8443], ["O", 0.809, 0.8557, 0.6177], ["O", 0.1583, 0.7649, 0.6636], ["O", 0.939, 0.2259, 0.8277], ["O", 0.6676, 0.7219, 0.6641], ["Hf", 0.1464, 0.6233, 0.5235], ["O", 0.5792, 0.1221, 0.5393], ["O", 0.3717, 0.3517, 0.4498], ["Al", 0.9328, 0.4492, 0.6716], ["Al", 0.4096, 0.874, 0.5047], ["Hf", 0.5716, 0.1378, 0.9066], ["O", 0.3941, 0.5231, 0.8864], ["O", 0.2791, 0.7756, 0.8993], ["Hf", 0.0523, 0.116, 0.9238], ["O", 0.1546, 0.1443, 0.87], ["O", 0.471, 0.2654, 0.8189], ["O", 0.5408, 0.9421, 0.6935], ["Hf", 0.0608, 0.0691, 0.5133], ["O", 0.3609, 0.8589, 0.4503], ["O", 0.7655, 0.2591, 0.4792], ["O", 0.4888, 0.4544, 0.7275], ["Al", 0.6771, 0.755, 0.5258], ["Al", 0.0725, 0.1444, 0.6141], ["Al", 0.4839, 0.3599, 0.6798], ["O", 0.6835, 0.5684, 0.7531], ["Al", 0.1401, 0.7873, 0.8129], ["Al", 0.86, 0.3467, 0.5911], ["O", 0.1689, 0.6084, 0.5836]]}, "definitions": "The barrier for holes is the channel's valence edge less the insulator's, and that for electrons is the insulator's conduction edge less the channel's. By our own rule, the glass's valence edge passes over one filled level for every 20 anions, which in oxides usually puts it 0.2 to 0.7 eV under the highest, and with nitrogen can put it further. Its conduction edge passes over up to as many empty levels that are spread over fewer than ten atoms.", "run_times": ["r²SCAN and HSE06 on the channel's crystal in our DFT code (8 atoms): 15 s on 16 vCPUs (AMD EPYC).", "melt, quench and vibrations of the glass with PET-MAD, 6 runs (108 atoms): 1,012 to 2,528 s each on 4 vCPUs (AMD EPYC, Intel Xeon).", "r²SCAN relaxation of the glass in our DFT code, 6 runs (108 atoms): 90 to 277 s each on 16 vCPUs (AMD EPYC, Intel Xeon).", "levels of the glass in our DFT code, once with HSE06 and twice with dielectric-dependent PBE0, 6 runs (108 atoms): 257 to 540 s each on 16 vCPUs (AMD EPYC, Intel Xeon).", "melt and quench of the insulator on the channel with PET-MAD, 10 runs (235 atoms): 700 to 1,082 s each on 16 vCPUs (AMD EPYC, Intel Xeon).", "r²SCAN relaxation of the stack in our DFT code, 10 runs (235 atoms): 134 to 686 s each on 16 vCPUs (AMD EPYC, Intel Xeon)."]}